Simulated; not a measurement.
{"formula": "ScSnSe3", "space_group": "Cmc2_1", "property": "orbital make-up of the electronic states", "method": {"name": "r²SCAN+rVV10, with Löwdin's projections of the states", "program": "our DFT code", "known_error": "In our tests on 61 crystals, our DFT code and VASP agreed within 0.05 eV on a centre and 1 point on a share nine times in ten, but another choice of orbitals often changes a share by 10 to 60% of itself, and typically moves a centre by 0.1 eV, or by 0.3 for an early metal's d and 0.7 for a metal's p."}, "notes": ["Our DFT code projects the states on free atoms' orbitals, made orthogonal by Löwdin's method, and our own script averages over energy, so counts and shares are approximate.", "A shell's centre is the mean energy of the middle 80% of its filled states, over all its element's atoms, and its marks are the means around their 10% and 90% points. Its count includes its share of the bonds, so a formally empty shell has one too.", "Energies are from the Fermi level, and states are counted down to −17 eV. A shell may have gaps between its marks, so its centre is a mean and needn't be a level. Weight in a distant band can pull a mark far out, and the centre too.", "Densities of states are of both spins, and are converged to about 5%, except beside narrow peaks and in dips. Those at the Fermi level are averaged over about 0.1 eV, so beside a steep edge they take in its tail.", "The rest of the states lies in shells that aren't named, such as most elements' outer s, or in no orbital, as between the atoms. Most metals' empty p shells aren't projected on, so their neighbours' counts and shares take in part of that weight.", "The d shell of Sc is wide enough to take in part of the neighbours' states, so its weight in the filled states and at the Fermi level can be too high.", "These states are calculated without spin–orbit coupling, which would split Se 4p and Sn 5p."], "values": {"filled_shells": {"Sc 3d": {"electrons_per_atom": 1.6, "centre_eV": null, "lower_mark_eV": null, "upper_mark_eV": -1.0}, "Sn 5s": {"electrons_per_atom": 1.5, "centre_eV": -6.87, "lower_mark_eV": -11.8, "upper_mark_eV": -0.8}, "Sn 5p": {"electrons_per_atom": 2.0, "centre_eV": null, "lower_mark_eV": null, "upper_mark_eV": -1.9}, "Se 4p": {"electrons_per_atom": 4.6, "centre_eV": -2.94, "lower_mark_eV": -5.2, "upper_mark_eV": -1.4}}, "states_at_the_fermi_level_per_eV_per_atom": 0.18, "mean_states_per_eV_per_atom_in_ranges_from_the_fermi_level": {"−1.5 to 0 eV": 0.26, "−0.3 to 0 eV": 0.22, "0 to 0.3 eV": 0.19, "0 to 1.5 eV": 0.17}, "shares_at_the_fermi_level_percent": {"Se 4p": 48, "Sn 5s": 24, "Sc 3d": 13, "Sn 5p": 11, "the rest": 4}, "states_at_the_fermi_level_per_eV_per_atom_of_its_element": {"Sc 3d": 0.12, "Sn 5s": 0.22, "Sn 5p": 0.099, "Se 4p": 0.15}}, "structure": {"cell": {"a": 3.895, "b": 19.248, "c": 6.895}, "sites": [["Sc", "4a", 0, 0.1676, 0], ["Sn", "4a", 0, 0.3553, 0.0091], ["Se", "4a", 0, 0.0778, 0.6941], ["Se", "4a", 0, 0.2522, 0.3225], ["Se", "4a", 0, 0.4088, 0.6537]], "relaxed_in": "r²SCAN+rVV10", "starting_structure": "a calculated one from the Alexandria database"}, "ground_state": {"method": "r²SCAN+rVV10", "program": "our DFT code", "energy_above_hull_meV_per_atom": 76, "magnetic_order": "none"}, "notes_on_the_results": {"notes": ["Part of Sc 3d lies far down, among the s bands, which pull its lower mark down to −9.1 eV, and can pull its centre too, which comes out at −2.98 eV, so neither is given as a value.", "Part of Sn 5p lies far down, among the s bands, which pull its lower mark down to −13.3 eV, and can pull its centre too, which comes out at −5.31 eV, so neither is given as a value.", "Within 1.5 eV of the Fermi level the density of states, per eV and atom and averaged over about 0.1 eV, is highest (0.71) at the lower end of that range. Unaveraged, it is under 0.002, as in a gap or a very light band, from about +0.97 to +1.22 eV."]}, "run_times": {"this_property": ["Our DFT code, r²SCAN+rVV10 single point with density of states (10 atoms, 405 k-points, 2,890-point k-mesh for the density of states): 2.7 min on 16 vCPUs (AMD EPYC)."]}}